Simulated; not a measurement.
{"formula": "PuBr2Cl4", "space_group": "C2/m", "property": "relaxed structure and formation energy", "method": {"name": "r²SCAN+rVV10", "program": "dft", "known_error": "On compounds of Pa to Cm in our tests, with or without rVV10, it missed over 50 measured formation enthalpies by 0.07 to 0.08 eV per atom and 147 volumes by 2.2% on average."}, "notes": ["A learned potential took the relaxation's first steps, and DFT finished it. No distortion of lower symmetry was looked for, except any that an order of spins or orbitals brings, so the crystal may be unstable against one.", "The values with spin–orbit coupling rest on a further run, with no atom moved and the spins started along c. All the others leave it out. With Pa to Cm we haven't tested the coupling's effect on the formation energy against measurement, and it can differ much between functionals and between programs.", "The hull is built from a list of measured and predicted phases of these elements, in the same method. Most of those were relaxed by a learned potential and then loosely by DFT, which in a few left the potential's cell as it was.", "In our tests the cohesive energies of Th to Cm missed by up to 1 eV per atom.", "The density takes Pu's mass number as 244.", "A label such as Cl1 counts that element's sites, in the structure's order.", "The formation energy is relative to distorted δ-Pu (not its usual form, antiferromagnetic in r²SCAN+rVV10, unlike the real metal), solid Br₂ and Cl₂ molecules.", "Our list of phases has no other structure of this formula, so none was compared.", "A partly filled 5f shell has several states in r²SCAN, and a calculation can end in one that is up to 0.1 eV per atom above the lowest, with another gap and another ranking of the magnetic orders.", "The moments on plutonium are the spins alone, without the orbital moment, which opposes the spin and is usually as large or larger. The real moments on plutonium, and their order, may be quite different, or they may vanish.", "Plutonium has no stable isotope, so this crystal is radioactive.", "Its two gaps alone don't show whether spin–orbit coupling has inverted the bands.", "r²SCAN+rVV10 can choose the wrong magnetic order, or give one to a crystal that really has none."], "caution": "Some of these results are doubtful; see the notes after them.", "structure": {"cell": {"a": 11.49, "b": 4.153, "c": 10.41, "beta": 120.34}, "sites": [["Pu", "2a", 0, 0, 0], ["Br", "4i", 0.0545, 0, 0.4319], ["Cl", "4i", 0.2026, 0, 0.2562], ["Cl", "4i", 0.3982, 0, 0.0751]], "relaxed_in": "r²SCAN+rVV10", "before_relaxation": {"source": "a calculated one from the Alexandria database", "space_group": "C2/m", "cell": {"a": 13.594, "b": 4.125, "c": 11.062, "beta": 120.75}, "sites": [["Pu", "2a", 0, 0, 0], ["Br", "4i", 0.0423, 0, 0.431], ["Cl", "4i", 0.1561, 0, 0.2553], ["Cl", "4i", 0.3961, 0, 0.0476]]}}, "values": {"formation_energy_eV_per_atom": -1.462, "energy_above_hull_meV_per_atom": 74, "cohesive_energy_eV_per_atom": 3.16, "band_gap_eV": 0.16, "gap_is_direct": false, "least_direct_gap_eV": 0.31, "density_g_per_cm3": 4.23, "volume_Å3_per_atom": 30.62, "magnetic_order": "ferromagnetic", "kind_of_order_is_decided_in_this_method": false, "net_moment_μB_per_formula_unit": 4.0, "formation_energy_with_spin_orbit_eV_per_atom": -1.473, "band_gap_with_spin_orbit_eV": 0.1, "dimensions_of_bonding": 1, "is_polar": false, "nearest_neighbours_Å": {"Br–Br": 2.32, "Pu–Cl": 2.5}, "neighbours": {"Pu": "6 Cl (2 at 2.50 and 4 at 2.69 Å) [PuCl₆ octahedron, angles 79 to 101°]", "Br": "1 Br at 2.32 Å", "Cl1": "1 Pu at 2.50 Å", "Cl2": "2 Pu at 2.69 Å (101° apart)"}, "lowest_mixture_of_other_formulas": [{"formula": "PuCl4", "space_group": "C2/c", "share_of_atoms": 0.714, "formation_energy_eV_per_atom": -2.151, "structure_is_by_analogy": true}, {"formula": "Br2", "share_of_atoms": 0.286}], "energy_above_that_mixture_meV_per_atom": 74}, "notes_on_the_results": {"notes": ["Another state ties with parallel spins, which are shown by convention.", "The crystal's relaxation moved far from the starting structure.", "Through its 6 Cl, Pu shares edges with 2 Pu. That count leaves out Br.", "The strongest bonds, judged by their lengths, form chains and separate Br₂ groups, and the shortest contact between those is Br–Cl at 3.06 Å.", "The magnetic order is undecided, since the lowest states are too close to rank with confidence.", "The band gap is indirect, from the zone-boundary point k = (1, 0, −0.5) to the zone-boundary point k = (0.5, 0.5, 0). Both edges of the gap belong to the majority spin. The least direct gap within one spin lies at the zone-boundary point k = (1, 0, −0.5). r²SCAN puts the filled 5f levels of plutonium too high and the empty ones too low, so the real gap may be much wider than r²SCAN's, as it was by 1.5 to 2 eV in our tests of three dioxides. Here k is in the reciprocal axes of the conventional cell.", "A run with spin–orbit coupling can settle in several states, so it was started both afresh and from the saved density of a run without the coupling. The start from the density gives the values with the coupling, since it ended 150 meV per Pu atom below the fresh start, which had no gap, or one under 0.05 eV. These starts can't rule out a still lower state. Each run that read the density was on the DFT code, and its time includes a repeat of the run that saved it."]}, "run_times": {"relaxation_and_ground_state": ["The learned potential PET-OMat, first guess at the structure, which DFT may not use (7 atoms): 6 s on 4 vCPUs (AMD EPYC).", "r²SCAN+rVV10 single point, 8 runs (7 atoms, spin-polarised): from 35 s (100 k-points, light settings) to 69 s (36 k-points) on 4 vCPUs (Intel Xeon), summing to 6.5 min.", "r²SCAN+rVV10 single point, 9 runs (spin-polarised): from 18 s (14 atoms, 36 k-points, light settings) to 60 s (28 atoms, 24 k-points, light settings) on 16 vCPUs (Intel Xeon), summing to 5.2 min.", "r²SCAN+rVV10 relaxation, 5 runs (spin-polarised): from 27 s (7 atoms, 108 k-points, 2 steps) to 4.5 min (7 atoms, 144 k-points, 16 steps) on 16 vCPUs, summing to 8.4 min.", "r²SCAN+rVV10 single point with band energies, 2 runs (7 atoms, 240 k-points, spin-polarised): 39 s (bands at 54 k-points) and 66 s (bands at 181 k-points) on 16 vCPUs (Intel Xeon).", "r²SCAN+rVV10 single point with band energies (7 atoms, 72 k-points, bands at 17 k-points, spin-polarised): 1.9 min on 4 vCPUs (Intel Xeon).", "r²SCAN+rVV10+SOC single point with band energies (7 atoms, 72 k-points, bands at 17 k-points): 1.7 min on 16 vCPUs (Intel Xeon).", "r²SCAN+rVV10+SOC single point with band energies, 2 runs (7 atoms, 72 k-points): 4.7 min (bands at 17 k-points) and 12 min (with a search for the band edges over many further k-points) on 4 vCPUs (Intel Xeon).", "Together these used 6.2 vCPU-hours."]}}